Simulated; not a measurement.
{"formula": "EuAu2(SO4)4", "space_group": "C2/m", "property": "band gap", "method": {"name": "HSE06, without phonons or spin–orbit coupling", "program": "dft", "known_error": "We have no test on trivalent europium, whose empty 4f level may set the gap, and in our tests on three chalcogenides of divalent europium, whose gaps start from 4f levels, HSE06 was 1 to 1.5 eV narrower than the measured gap."}, "notes": ["HSE06's band edges were sought on its k-mesh, at points where the ground state's bands lie at or near their edges, and where its own levels pointed to a narrower gap. So a place that symmetry doesn't fix is usually taken from those bands, and is only rough.", "HSE06 with spin–orbit coupling isn't set up here for magnets.", "Spin–orbit coupling, which is left out, splits a partly filled f shell, and may change this gap markedly.", "Coordinates of k are in the reciprocal axes of the conventional cell.", "The remaining notes are on the crystal's structure and ground state.", "r²SCAN can make the volume of a compound of divalent Eu 5% too small. It also binds trivalent Eu too weakly, by about 0.6 eV for each Eu atom beyond its usual error, in our test against measurement.", "r²SCAN can choose the wrong magnetic order in a metal."], "caution": "The crystal's structure or ground state is in some doubt; see the notes after the results.", "structure": {"cell": {"a": 9.102, "b": 8.991, "c": 8.703, "beta": 109.98}, "sites": [["Eu", "2a", 0, 0, 0], ["Au", "2c", 0, 0, 0.5], ["Au", "2d", 0, 0.5, 0.5], ["S", "8j", 0.1674, 0.2506, 0.7387], ["O", "8j", 0.022, 0.3493, 0.6755], ["O", "8j", 0.1411, 0.1603, 0.8647], ["O", "8j", 0.1753, 0.1563, 0.5987], ["O", "8j", 0.1923, 0.1592, 0.2083]], "relaxed_in": "r²SCAN", "starting_structure": "a guess, made by putting other elements into another crystal's structure, and relaxing or resizing it with learned potentials"}, "values": {"band_gap_eV": 0.09, "gap_type": "direct", "valence_top_at": "near k = (0.01, 0.46, −0.01)", "conduction_bottom_at": "near k = (0.01, 0.46, −0.01)", "least_direct_gap_eV": 0.09, "band_gap_with_spin_orbit_eV": null}, "ground_state": {"method": "r²SCAN", "program": "dft", "energy_above_hull_meV_per_atom": 0, "band_gap_eV": 0.0, "band_gap_with_spin_orbit_eV": 0.0, "magnetic_order": "ferromagnetic", "kind_of_order_is_decided_in_this_method": false}, "notes_on_the_results": {"notes": ["Both edges belong to the majority spin.", "The valence bands are as high at a point near k = (0.25, 0.62, −0.36), to within 0.01 eV.", "The remaining notes are on the crystal's structure and ground state.", "Its Eu has a moment of about 6 μB, which marks it as trivalent, or nearly so. The real trivalent ion has no moment in its ground state, since its orbital moment, which is left out here, cancels its spin. r²SCAN also puts its one empty majority-spin 4f level at or just above the Fermi level, which closes any real gap or makes it far too narrow.", "The magnetic order is undecided, since the lowest states are too close to rank with confidence.", "The ground state's Fermi level lies about 0.2 eV above a gap of about 0.4 eV, with 1 electron between them for every 23 atoms, and about 0.2 eV below a gap of about 0.3 eV, with 1 hole between them for every 23 atoms. r²SCAN puts europium's filled 4f states too high, which often closes a gap, and then makes its magnetic order unreliable. In that functional the crystal's electrons nearly fill whole bands, so the real one may well be a semiconductor.", "Spin–orbit coupling takes the ground state's density of states at the Fermi level from 0.31 to 0.53 per eV per atom. So large a change may come from a sharp peak, and is then unreliable."]}, "run_times": {"this_property": ["HSE06 single point with band energies, 3 runs (23 atoms, 45 k-points, spin-polarised): from 74 s (bands at 17 k-points) to 88 s (bands at 16 k-points) on 16 vCPUs (AMD EPYC), summing to 4.0 min.", "HSE06 single point with band energies (23 atoms, 45 k-points, bands at 13 k-points, spin-polarised): 1.8 min on 32 vCPUs (Intel Xeon).", "PBEsol+U single point (23 atoms, 9 k-points, spin-polarised): 91 s on 4 vCPUs (AMD EPYC).", "PBEsol+U search for the lowest filling of the orbitals (23 atoms, 9 k-points, spin-polarised, light settings): 68 s on 4 vCPUs (AMD EPYC).", "PBEsol+U single point (23 atoms, 9 k-points, spin-polarised): 6 s on 4 vCPUs (AMD EPYC).", "Together these used 2.2 vCPU-hours."]}}